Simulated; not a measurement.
{"formula": "Co2P5O16", "space_group": "P2/c", "property": "magnetic ordering temperature, exchange couplings and magnons", "method": {"name": "r²SCAN linear response, with a classical Monte Carlo", "program": "The DFT code and UppASD 6.0.2", "known_error": "Our tests had too few crystals with such spins to give its error."}, "notes": ["These values belong to the calculated collinear order, which may well not be the real one, and another order would have others.", "The spins are turned slightly, with all the electrons free to relax, and the energy is mapped on E = −Σ J e·e over pairs of unit vectors, so a positive J favours parallel spins.", "The response is on a k-mesh of 70 points, with 472 empty bands and a smearing of 0.05 eV.", "The response leaves out the U with which the crystal was relaxed.", "The Curie–Weiss temperature is much rougher than an ordering temperature, and can have the wrong sign where couplings compete.", "With the same couplings, quantum spins S would have mean-field and Curie–Weiss temperatures (S + 1)/S times as large as these classical ones.", "An element's sites are numbered as they come in the structure.", "The remaining notes are on the crystal's structure and ground state.", "r²SCAN+U can choose the wrong magnetic order, or give one to a crystal that really has none."], "caution": "Some of these results are doubtful; see the notes after them.", "structure": {"cell": {"a": 4.845, "b": 6.545, "c": 18.322, "beta": 91.15}, "sites": [["Co", "4g", 0.2388, 0.1794, 0.4072], ["P", "2e", 0, 0.247, 0.25], ["P", "4g", 0.2532, 0.1289, 0.5747], ["P", "4g", 0.2734, 0.4521, 0.1307], ["O", "4g", 0.0489, 0.0545, 0.9357], ["O", "4g", 0.0775, 0.3471, 0.0791], ["O", "4g", 0.1409, 0.1227, 0.3079], ["O", "4g", 0.2111, 0.4002, 0.2138], ["O", "4g", 0.2225, 0.3099, 0.6332], ["O", "4g", 0.3507, 0.2243, 0.5048], ["O", "4g", 0.4228, 0.4219, 0.3802], ["O", "4g", 0.4395, 0.0232, 0.1119]], "relaxed_in": "r²SCAN+U (U = 2.3 eV on Co)", "starting_structure": "a calculated one from the Materials Project"}, "values": {"curie_temperature_K": null}, "ground_state": {"method": "r²SCAN+U", "program": "dft", "energy_above_hull_meV_per_atom": 58, "magnetic_order": "ferromagnetic", "kind_of_order_is_decided_in_this_method": false}, "notes_on_the_results": {"notes": ["None of the figures below is given as a value, since its spins lie on molecules or small clusters, whose atoms turn together, and the model takes each atom for a spin of its own.", "In this calculation it is an insulator, with a gap of 0.28 eV. That is judged on a k-mesh, between whose points so narrow a gap may close. Its spins are Co 0.50 μB, with what they induce around them. The moment on O1 (0.14 μB) counts as induced, and not as a spin.", "The chief couplings in meV, each with the first atom's number of such neighbours: Co–Co +18.0 (1 at 4.77 Å), +0.34 (1 at 4.81 Å), +0.5 (2 at 4.85 Å), +0.29 (1 at 5.94 Å), −0.09 (1 at 6.17 Å).", "All of one atom's couplings add up to: Co +20.5 meV. The model fades them out between 7 and 14 Å, and each sum is of the faded ones, though the chief couplings are given whole.", "Cooled in UppASD, the model ends in another collinear order, 0.08 meV per spin below this order. That gain is 0.8% of the cooled state's energy. In that state the Co–Co pairs at 6.17 Å that are parallel in this order have a mean cosine of −1.00, and the Co–Co pairs at 9.46 Å that are parallel in this order have a mean cosine of −1.00.", "In a classical Monte Carlo (UppASD) the cooled state orders at 10 K, against 80 K in mean field. That state isn't the collinear order that was calculated. The Curie–Weiss temperature is +79 K for these classical spins.", "The remaining notes are on the crystal's structure and ground state.", "The magnetic order is undecided, since the lowest states are too close to rank with confidence.", "The gap depends on the order: in r²SCAN+U and on the same k-points, another state, with opposed spins and no net moment, has a gap that is 0.06 eV wider.", "Where a spin is spread over several atoms, as here, the gap in r²SCAN+U was mostly from a tenth to nearly all of HSE06's in our tests."]}, "run_times": {"this_property": ["r²SCAN single point (46 atoms, 24 k-points, spin-polarised, light settings): 45 s on 16 vCPUs (AMD EPYC).", "r²SCAN single point with exchange couplings (46 atoms, 70 k-points, spin-polarised): 54 min on 32 vCPUs (AMD EPYC).", "UppASD, classical Heisenberg Monte Carlo temperature scan with the model's ground state (4 spins and 160 couplings per cell, supercells of some thousands of spins): 40 s on 16 vCPUs (Intel Xeon).", "Together these used 29 vCPU-hours."]}}